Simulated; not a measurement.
{"formula": "BaLa2Ni", "space_group": "R3m", "property": "a calculation that gave no result", "of": {"calculation": "magnetocrystalline anisotropy", "settings": {"functional": "r2SCAN", "self-consistent": false}}, "method": {"name": "magnetocrystalline anisotropy, for the crystal as relaxed in r²SCAN", "program": "dft"}, "caution": "The crystal's structure or ground state is in some doubt; see the notes after the results.", "structure": {"cell": {"a": 4.237, "c": 29.921}, "sites": [["Ba", "3a", 0, 0, 0], ["La", "3a", 0, 0, 0.2177], ["La", "3a", 0, 0, 0.4532], ["Ni", "3a", 0, 0, 0.8364]], "relaxed_in": "r²SCAN", "starting_structure": "a calculated one from the Alexandria database"}, "ground_state": {"method": "r²SCAN", "program": "dft", "energy_above_hull_meV_per_atom": 79, "magnetic_order": "ferromagnetic", "kind_of_order_is_decided_in_this_method": false}, "notes_on_the_results": {"notes": ["The anisotropy is not settled, since the spins' response to spin–orbit coupling could not be solved.", "The remaining notes are on the crystal's structure and ground state.", "The magnetic order is undecided, since a rougher run with opposed spins, which are slight within the atomic spheres, ended near or below parallel spins and wasn't followed up. DFT often gives a metal weak moments that the real one lacks, so this one's may not be real."]}, "run_times": {"this_calculation": ["r²SCAN single point with force-theorem magnetic anisotropy, stopped by an error, 2 runs (4 atoms, 392 k-points, spin-polarised): 71 s to 2.4 min each on 16 vCPUs (Intel Xeon)."]}}